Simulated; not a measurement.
{"formula": "Ca3Ni8Zn", "space_group": "R3m", "property": "magnetic ground state among collinear orders", "method": {"name": "r²SCAN", "program": "dft", "known_error": "On metals of V to Ni other than oxides and halides in our tests, it told rightly whether a magnet has a net moment or is an antiferromagnet in 82 of 96, made strong magnets' net moments 14% too large on average, and gave moments to 13 of 22 that have no magnetic order. Its competing phases and elements may have used any of our builds. Put on one zero, their energies agreed within 0.13 meV per atom in nine of ten, but about one magnetic run in fifty ended in another state."}, "notes": ["The moments are spins alone, and a site's is that within a sphere whose radius is about 0.4 of its atom's shortest bond.", "A label such as Ca1 counts that element's sites, in the structure's order.", "Moments that are too large can reverse the polarisation's sign, as they do in iron.", "In our tests r²SCAN made most magnetic metals' net moments too large, a few by over half. A weak moment can be several times too large, and even a large one may not be real."], "caution": "Some of these results are doubtful; see the notes after them.", "values": {"magnetic_order": "ferromagnetic", "kind_of_order_is_decided_in_this_method": false, "net_moment_μB_per_formula_unit": 1.88, "magnetisation_T": 0.13, "site_moments_μB": {"Ca1": -0.03, "Ca2": -0.04, "Ca3": -0.03, "Ni1": 0.34, "Ni2": 0.23, "Ni3": 0.32, "Ni4": 0.29}, "spin_polarisation_at_fermi_level_percent": -56, "list_of_orders": [{"order": "parallel spins", "energy_meV_per_magnetic_atom": 0}, {"order": "spins opposed in none of the Ni3–Ni4 pairs at 4.16 Å and all at 4.41 Å (0.3 μB on only 7/8 of the Ni)", "energy_meV_per_magnetic_atom": 0.6}, {"order": "spins opposed in all of the Ni3–Ni4 pairs at 4.16 Å and none at 4.41 Å (0.2 μB on only 7/8 of the Ni)", "energy_meV_per_magnetic_atom": 3.0}, {"order": "no moments", "energy_meV_per_magnetic_atom": 4.6}]}, "structure": {"cell": {"a": 4.932, "c": 24.246}, "sites": [["Ca", "3a", 0, 0, 0], ["Ca", "3a", 0, 0, 0.1278], ["Ca", "3a", 0, 0, 0.5082], ["Ni", "3a", 0, 0, 0.3149], ["Ni", "3a", 0, 0, 0.8157], ["Ni", "9b", 0.1656, 0.8344, 0.9017], ["Ni", "9b", 0.1699, 0.8301, 0.396], ["Zn", "3a", 0, 0, 0.6302]], "relaxed_in": "r²SCAN", "starting_structure": "a calculated one from the Alexandria database"}, "ground_state": {"method": "r²SCAN", "program": "dft", "energy_above_hull_meV_per_atom": 45}, "notes_on_the_results": {"notes": ["By their coarse meshes of k-points, the list's energies can be several meV off.", "The polarisation is averaged over about 0.1 eV, and is negative since it favours the minority spin.", "The magnetic order is undecided, since the lowest states are too close to rank with confidence. One of them has opposed spins and no net moment, and the values are for another. DFT often gives a metal weak moments that the real one lacks, so this one's may not be real.", "This is the lowest state found from 50 collinear starts. The list's distances and energies, per Ni, are from rougher runs with fewer k-points, on the structure relaxed from parallel spins. With the full k-points, and relaxed only where that promised a gain, the best other state lies 0.3 meV per Ni higher."]}}